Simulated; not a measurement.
{"formula": "Y3Mg3IrPd2", "space_group": "P-62m", "property": "relaxed structure and formation energy", "method": {"name": "r²SCAN", "program": "dft", "known_error": "On alloys and other crystals with few anions or none in our tests, it missed measured formation enthalpies by 0.05 eV per atom and volumes by 1.5% on average. Its competing phases and elements may have used any of our builds. Put on one zero, their energies agreed within 0.13 meV per atom in nine of ten, but about one magnetic run in fifty ended in another state."}, "notes": ["A learned potential took the relaxation's first steps, and DFT finished it. No distortion of lower symmetry was looked for, except any that an order of spins or orbitals brings, so the crystal may be unstable against one.", "The values with spin–orbit coupling rest on a further run, with no atom moved. All the others leave it out.", "The hull is built from a list of measured and predicted phases of these elements, in the same method. Most of those were relaxed by a learned potential and then loosely by DFT, which in a few left the potential's cell as it was.", "In our tests the cohesive energies of 22 transition metals missed by 0.4 eV per atom on average, and a compound carries its elements' errors in proportion.", "The states at the Fermi level are averaged over about 0.1 eV.", "Our list of phases has no other structure of this formula, so none was compared."], "structure": {"cell": {"a": 7.324, "c": 4.136}, "sites": [["Y", "3f", 0.4032, 0, 0], ["Mg", "3g", 0.7597, 0, 0.5], ["Ir", "1a", 0, 0, 0], ["Pd", "2d", "1/3", "2/3", 0.5]], "relaxed_in": "r²SCAN", "before_relaxation": {"source": "a calculated one from the Open Quantum Materials Database", "space_group": "P-62m", "cell": {"a": 7.347, "c": 4.139}, "sites": [["Y", "3f", 0.4031, 0, 0], ["Mg", "3g", 0.7584, 0, 0.5], ["Ir", "1a", 0, 0, 0], ["Pd", "2d", "1/3", "2/3", 0.5]]}}, "values": {"formation_energy_eV_per_atom": -0.689, "energy_above_hull_meV_per_atom": 10, "cohesive_energy_eV_per_atom": 4.34, "band_gap_eV": 0.0, "states_at_fermi_level_per_eV_per_atom": 0.6, "unenhanced_sommerfeld_coefficient_mJ_per_K2_per_mol_of_atoms": 1.42, "density_g_per_cm3": 6.44, "volume_Å3_per_atom": 21.35, "magnetic_order": "none", "formation_energy_with_spin_orbit_eV_per_atom": -0.683, "band_gap_with_spin_orbit_eV": 0.0, "states_at_fermi_level_with_spin_orbit_per_eV_per_atom": 0.6, "dimensions_of_bonding": 3, "is_polar": false, "nearest_neighbours_Å": {"Mg–Ir": 2.72, "Mg–Pd": 2.84, "Y–Ir": 2.95}, "neighbours": {"Y": "1 Ir at 2.95 Å, 4 Pd at 3.04 Å and 6 Mg (4 at 3.30 and 2 at 3.33 Å)", "Mg": "2 Ir at 2.72 Å, 2 Pd at 2.84 Å, 2 Mg at 3.05 Å and 6 Y (4 at 3.30 and 2 at 3.33 Å)", "Ir": "6 Mg at 2.72 Å and 3 Y at 2.95 Å", "Pd": "3 Mg at 2.84 Å and 6 Y at 3.04 Å"}, "shortest_distances_of_other_pairs_Å": {"Y–Y": 3.86}, "lowest_mixture_of_other_formulas": [{"formula": "YMgPd", "space_group": "P-62m", "share_of_atoms": 0.5, "formation_energy_eV_per_atom": -0.688, "structure_is_from": "the Materials Project"}, {"formula": "Y3Mg3Ir2Pd", "space_group": "P-62m", "share_of_atoms": 0.5, "formation_energy_eV_per_atom": -0.71, "structure_is_from": "OQMD"}], "energy_above_that_mixture_meV_per_atom": 10}, "notes_on_the_results": {"notes": ["The formation energy is relative to hcp Y (ferromagnetic in r²SCAN, unlike the real metal; the moments lower that metal by about 40 meV per Y atom), hcp Mg, fcc Ir and fcc Pd (ferromagnetic in r²SCAN, unlike the real metal; the moments lower that metal by about 10 meV per Pd atom).", "No lower state came from starting with parallel or opposed spins."]}, "run_times": {"relaxation_and_ground_state": ["The learned potential PET-MAD, first guess at the structure, which DFT may not use (9 atoms): 12 s on 4 vCPUs (Intel Xeon).", "r²SCAN single point, 11 runs: from 10 s (9 atoms, 225 k-points, light settings) to 49 s (18 atoms, 5×5×5 k-mesh, spin-polarised, light settings) on 4 vCPUs (AMD EPYC), summing to 3.9 min.", "r²SCAN single point, 3 runs (18 atoms, spin-polarised, light settings): from 25 s (180 k-points) to 51 s (162 k-points) on 16 vCPUs (AMD EPYC), summing to 1.8 min.", "r²SCAN relaxation (9 atoms, 225 k-points, 5 steps): 24 s on 4 vCPUs (AMD EPYC).", "r²SCAN single point with band energies (9 atoms, 270 k-points, bands at 120 k-points): 13 s on 16 vCPUs (AMD EPYC).", "r²SCAN single point with density of states (9 atoms, 112 k-points, 896-point k-mesh for the density of states): 17 s on 4 vCPUs (AMD EPYC).", "r²SCAN+SOC single point with density of states (9 atoms, 112 k-points, 896-point k-mesh for the density of states): 18 s on 16 vCPUs (AMD EPYC).", "Together these used 57 vCPU-minutes."]}}